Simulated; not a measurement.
{"series": "On amorphous AlF₃, one Al atom takes one acac after another", "what_changes": "their number", "about": "These values are gathered from the members' own records, and the series may have further members that aren't given here. A pair of members is compared in the methods that have both. The methods disagree on it if two put it in opposite orders, each by more than any stated margin, and it's otherwise too close to tell if one is within that margin. Signs are counted likewise. A percentage is null where the mean size is within the margin. Agreement between methods doesn't show that they're right.", "quantities": [{"quantity": "the energy to take up the last ligand from its acid, in eV", "methods_and_checks": ["A model of a step in thermal atomic layer etching. Materials and reagents are varied systematically, so this pair needn't be a known or workable etch. Each value is the energy of its equation's right side less the left, so a large positive one is a very unfavourable step. What isn't in square brackets is a gas. Each gas is the one written molecule, though some would condense or form dimers, as those of Al and Ga do strongly. Plane-wave PAW DFT, with no zero-point terms. Learned potentials proposed the structures, r²SCAN+rVV10 converged them, and any other method is a single point on those. RPBE has no dispersion term, so can put a state that dispersion binds, as it does a large adsorbed molecule, far too high. This sort missed our check against the temperatures at which chlorosilanes and TiCl₄ begin to etch fluoride powders, which tests only an order. Over 17 cases, the energy of an atom's whole removal from one flat face in r²SCAN+rVV10 put 28 of 38 like pairs (74%) in the measured order, where the mark was 75% and chance gives 50%. Those cases rest on seven slabs, and no other ligand or sort of surface was tested. With two or more ligands on the atom, one search alone can miss a far lower form. "], "members": [{"member": "1", "note": "[surface] + Hacac → [Al with 1 acac] + HF. acac is acetylacetonate. Its own record lists a doubt.", "r²SCAN+rVV10": -0.47, "HSE06-D3(BJ)": -0.45, "rev-vdW-DF2": -0.38, "RPBE": 0.07, "ωB97M-V": -0.57}, {"member": "2", "note": "[Al with 1 acac] + Hacac → [Al with 2 acac] + HF. With 2 acac, 1 of the surface's own F has gone to a new site, and that state's energy includes this, on which the methods can differ much. acac is acetylacetonate. Its own record lists a doubt.", "r²SCAN+rVV10": -0.58, "HSE06-D3(BJ)": -0.69, "rev-vdW-DF2": -0.49, "RPBE": 0.63, "ωB97M-V": -0.71}, {"member": "3", "note": "No reliable value was found."}], "agreement": {"margin": 0.03, "all methods but RPBE": {"on_each_member's_sign": {"agree": 2, "disagree": 0}, "on_each_pair's_order": {"agree": 1, "disagree": 0}}, "all methods": {"on_each_member's_sign": {"agree": 0, "disagree": 2}, "on_each_pair's_order": {"agree": 0, "disagree": 1}}, "HSE06-D3(BJ) against r²SCAN+rVV10": {"on_each_member's_sign": {"agree": 2, "disagree": 0}, "on_each_pair's_order": {"agree": 1, "disagree": 0}, "mean_difference": -0.045, "mean_absolute_difference_as_percent_of_the_mean_size": 12.4, "mean_absolute_difference_in_changes_between_members_as_percent_of_their_mean_size": 118.2}, "rev-vdW-DF2 against r²SCAN+rVV10": {"on_each_member's_sign": {"agree": 2, "disagree": 0}, "on_each_pair's_order": {"agree": 1, "disagree": 0}, "mean_difference": 0.09, "mean_absolute_difference_as_percent_of_the_mean_size": 17.1, "mean_absolute_difference_in_changes_between_members_as_percent_of_their_mean_size": 0.0}, "ωB97M-V against r²SCAN+rVV10": {"on_each_member's_sign": {"agree": 2, "disagree": 0}, "on_each_pair's_order": {"agree": 1, "disagree": 0}, "mean_difference": -0.115, "mean_absolute_difference_as_percent_of_the_mean_size": 21.9, "mean_absolute_difference_in_changes_between_members_as_percent_of_their_mean_size": 27.3}, "RPBE against r²SCAN+rVV10": {"on_each_member's_sign": {"agree": 0, "disagree": 2}, "on_each_pair's_order": {"agree": 0, "disagree": 1}, "mean_difference": 0.875, "mean_absolute_difference_as_percent_of_the_mean_size": 166.7, "mean_absolute_difference_in_changes_between_members_as_percent_of_their_mean_size": 609.1}}}, {"quantity": "the energy for the atom to leave with its ligands, in eV", "methods_and_checks": ["A model of a step in thermal atomic layer etching. Materials and reagents are varied systematically, so this pair needn't be a known or workable etch. Each value is the energy of its equation's right side less the left, so a large positive one is a very unfavourable step. What isn't in square brackets is a gas. Each gas is the one written molecule, though some would condense or form dimers, as those of Al and Ga do strongly. Plane-wave PAW DFT, with no zero-point terms. Learned potentials proposed the structures, r²SCAN+rVV10 converged them, and any other method is a single point on those. RPBE has no dispersion term, so can put a state that dispersion binds, as it does a large adsorbed molecule, far too high. This sort missed our check against the temperatures at which chlorosilanes and TiCl₄ begin to etch fluoride powders, which tests only an order. Over 17 cases, the energy of an atom's whole removal from one flat face in r²SCAN+rVV10 put 28 of 38 like pairs (74%) in the measured order, where the mark was 75% and chance gives 50%. Those cases rest on seven slabs, and no other ligand or sort of surface was tested. With two or more ligands on the atom, one search alone can miss a far lower form. "], "members": [{"member": "1", "note": "[Al with 1 acac] → [vacancy] + AlF₂(acac). Its own record lists a doubt.", "r²SCAN+rVV10": 3.66, "HSE06-D3(BJ)": 3.19, "rev-vdW-DF2": 3.03, "RPBE": 1.47, "ωB97M-V": 3.56}, {"member": "2", "note": "[Al with 2 acac] → [vacancy] + AlF(acac)₂. With 2 acac, 1 of the surface's own F has gone to a new site, and that state's energy includes this, on which the methods can differ much. Its own record lists a doubt.", "r²SCAN+rVV10": 4.33, "HSE06-D3(BJ)": 3.98, "rev-vdW-DF2": 3.69, "RPBE": 1.21, "ωB97M-V": 4.3}, {"member": "3", "note": "No reliable value was found."}], "agreement": {"margin": 0.03, "all methods but RPBE": {"on_each_member's_sign": {"agree": 2, "disagree": 0}, "on_each_pair's_order": {"agree": 1, "disagree": 0}}, "all methods": {"on_each_member's_sign": {"agree": 2, "disagree": 0}, "on_each_pair's_order": {"agree": 0, "disagree": 1}}, "HSE06-D3(BJ) against r²SCAN+rVV10": {"on_each_member's_sign": {"agree": 2, "disagree": 0}, "on_each_pair's_order": {"agree": 1, "disagree": 0}, "mean_difference": -0.41, "mean_absolute_difference_as_percent_of_the_mean_size": 10.3, "mean_absolute_difference_in_changes_between_members_as_percent_of_their_mean_size": 17.9}, "rev-vdW-DF2 against r²SCAN+rVV10": {"on_each_member's_sign": {"agree": 2, "disagree": 0}, "on_each_pair's_order": {"agree": 1, "disagree": 0}, "mean_difference": -0.635, "mean_absolute_difference_as_percent_of_the_mean_size": 15.9, "mean_absolute_difference_in_changes_between_members_as_percent_of_their_mean_size": 1.5}, "ωB97M-V against r²SCAN+rVV10": {"on_each_member's_sign": {"agree": 2, "disagree": 0}, "on_each_pair's_order": {"agree": 1, "disagree": 0}, "mean_difference": -0.065, "mean_absolute_difference_as_percent_of_the_mean_size": 1.6, "mean_absolute_difference_in_changes_between_members_as_percent_of_their_mean_size": 10.4}, "RPBE against r²SCAN+rVV10": {"on_each_member's_sign": {"agree": 2, "disagree": 0}, "on_each_pair's_order": {"agree": 0, "disagree": 1}, "mean_difference": -2.66, "mean_absolute_difference_as_percent_of_the_mean_size": 66.5, "mean_absolute_difference_in_changes_between_members_as_percent_of_their_mean_size": 138.8}}}, {"quantity": "the energy of the whole removal from this site, in eV", "methods_and_checks": ["A model of a step in thermal atomic layer etching. Materials and reagents are varied systematically, so this pair needn't be a known or workable etch. Each value is the energy of its equation's right side less the left, so a large positive one is a very unfavourable step. What isn't in square brackets is a gas. Each gas is the one written molecule, though some would condense or form dimers, as those of Al and Ga do strongly. Plane-wave PAW DFT, with no zero-point terms. Learned potentials proposed the structures, r²SCAN+rVV10 converged them, and any other method is a single point on those. RPBE has no dispersion term, so can put a state that dispersion binds, as it does a large adsorbed molecule, far too high. This sort missed our check against the temperatures at which chlorosilanes and TiCl₄ begin to etch fluoride powders, which tests only an order. Over 17 cases, the energy of an atom's whole removal from one flat face in r²SCAN+rVV10 put 28 of 38 like pairs (74%) in the measured order, where the mark was 75% and chance gives 50%. Those cases rest on seven slabs, and no other ligand or sort of surface was tested. With two or more ligands on the atom, one search alone can miss a far lower form. "], "members": [{"member": "1", "note": "[surface] + Hacac → [vacancy] + AlF₂(acac) + HF. Its own record lists a doubt.", "r²SCAN+rVV10": 3.2, "HSE06-D3(BJ)": 2.74, "rev-vdW-DF2": 2.65, "RPBE": 1.54, "ωB97M-V": 2.99}, {"member": "2", "note": "[surface] + 2 Hacac → [vacancy] + AlF(acac)₂ + 2 HF. Its own record lists a doubt.", "r²SCAN+rVV10": 3.28, "HSE06-D3(BJ)": 2.83, "rev-vdW-DF2": 2.82, "RPBE": 1.91, "ωB97M-V": 3.02}, {"member": "3", "note": "[surface] + 3 Hacac → [vacancy] + Al(acac)₃ + 3 HF. Its own record lists a doubt.", "r²SCAN+rVV10": 3.18, "HSE06-D3(BJ)": 2.76, "rev-vdW-DF2": 2.78, "RPBE": 2.22, "ωB97M-V": 2.86}], "agreement": {"margin": 0.03, "all methods but RPBE": {"on_each_member's_sign": {"agree": 3, "disagree": 0}, "on_each_pair's_order": {"agree": 1, "disagree": 1, "too_close_to_tell": 1}}, "all methods": {"on_each_member's_sign": {"agree": 3, "disagree": 0}, "on_each_pair's_order": {"agree": 0, "disagree": 2, "too_close_to_tell": 1}}, "HSE06-D3(BJ) against r²SCAN+rVV10": {"on_each_member's_sign": {"agree": 3, "disagree": 0}, "on_each_pair's_order": {"agree": 2, "disagree": 0, "too_close_to_tell": 1}, "mean_difference": -0.443, "mean_absolute_difference_as_percent_of_the_mean_size": 13.8, "mean_absolute_difference_in_changes_between_members_as_percent_of_their_mean_size": 40.0}, "rev-vdW-DF2 against r²SCAN+rVV10": {"on_each_member's_sign": {"agree": 3, "disagree": 0}, "on_each_pair's_order": {"agree": 2, "disagree": 0, "too_close_to_tell": 1}, "mean_difference": -0.47, "mean_absolute_difference_as_percent_of_the_mean_size": 14.6, "mean_absolute_difference_in_changes_between_members_as_percent_of_their_mean_size": 150.0}, "ωB97M-V against r²SCAN+rVV10": {"on_each_member's_sign": {"agree": 3, "disagree": 0}, "on_each_pair's_order": {"agree": 1, "disagree": 0, "too_close_to_tell": 2}, "mean_difference": -0.263, "mean_absolute_difference_as_percent_of_the_mean_size": 8.2, "mean_absolute_difference_in_changes_between_members_as_percent_of_their_mean_size": 110.0}, "RPBE against r²SCAN+rVV10": {"on_each_member's_sign": {"agree": 3, "disagree": 0}, "on_each_pair's_order": {"agree": 1, "disagree": 1, "too_close_to_tell": 1}, "mean_difference": -1.33, "mean_absolute_difference_as_percent_of_the_mean_size": 41.3, "mean_absolute_difference_in_changes_between_members_as_percent_of_their_mean_size": 700.0}}}, {"quantity": "the energy to take up the last ligand from another reagent, in eV", "methods_and_checks": ["A model of a step in thermal atomic layer etching. Materials and reagents are varied systematically, so this pair needn't be a known or workable etch. Each value is the energy of its equation's right side less the left, so a large positive one is a very unfavourable step. What isn't in square brackets is a gas. Each gas is the one written molecule, though some would condense or form dimers, as those of Al and Ga do strongly. Plane-wave PAW DFT, with no zero-point terms. Learned potentials proposed the structures, r²SCAN+rVV10 converged them, and any other method is a single point on those. RPBE has no dispersion term, so can put a state that dispersion binds, as it does a large adsorbed molecule, far too high. This sort missed our check against the temperatures at which chlorosilanes and TiCl₄ begin to etch fluoride powders, which tests only an order. Over 17 cases, the energy of an atom's whole removal from one flat face in r²SCAN+rVV10 put 28 of 38 like pairs (74%) in the measured order, where the mark was 75% and chance gives 50%. Those cases rest on seven slabs, and no other ligand or sort of surface was tested. With two or more ligands on the atom, one search alone can miss a far lower form. "], "members": [{"member": "1", "note": "[surface] + Sn(acac)₂ → [Al with 1 acac] + SnF(acac). Its own record lists a doubt.", "r²SCAN+rVV10": -0.7, "HSE06-D3(BJ)": -0.68, "rev-vdW-DF2": -0.64, "RPBE": -0.49, "ωB97M-V": -0.72}, {"member": "2", "note": "[Al with 1 acac] + Sn(acac)₂ → [Al with 2 acac] + SnF(acac). With 2 acac, 1 of the surface's own F has gone to a new site, and that state's energy includes this, on which the methods can differ much. Its own record lists a doubt.", "r²SCAN+rVV10": -0.81, "HSE06-D3(BJ)": -0.92, "rev-vdW-DF2": -0.75, "RPBE": 0.07, "ωB97M-V": -0.86}, {"member": "3", "note": "No reliable value was found."}], "agreement": {"margin": 0.03, "all methods but RPBE": {"on_each_member's_sign": {"agree": 2, "disagree": 0}, "on_each_pair's_order": {"agree": 1, "disagree": 0}}, "all methods": {"on_each_member's_sign": {"agree": 1, "disagree": 1}, "on_each_pair's_order": {"agree": 0, "disagree": 1}}, "HSE06-D3(BJ) against r²SCAN+rVV10": {"on_each_member's_sign": {"agree": 2, "disagree": 0}, "on_each_pair's_order": {"agree": 1, "disagree": 0}, "mean_difference": -0.045, "mean_absolute_difference_as_percent_of_the_mean_size": 8.6, "mean_absolute_difference_in_changes_between_members_as_percent_of_their_mean_size": 118.2}, "rev-vdW-DF2 against r²SCAN+rVV10": {"on_each_member's_sign": {"agree": 2, "disagree": 0}, "on_each_pair's_order": {"agree": 1, "disagree": 0}, "mean_difference": 0.06, "mean_absolute_difference_as_percent_of_the_mean_size": 7.9, "mean_absolute_difference_in_changes_between_members_as_percent_of_their_mean_size": 0.0}, "ωB97M-V against r²SCAN+rVV10": {"on_each_member's_sign": {"agree": 2, "disagree": 0}, "on_each_pair's_order": {"agree": 1, "disagree": 0}, "mean_difference": -0.035, "mean_absolute_difference_as_percent_of_the_mean_size": 4.6, "mean_absolute_difference_in_changes_between_members_as_percent_of_their_mean_size": 27.3}, "RPBE against r²SCAN+rVV10": {"on_each_member's_sign": {"agree": 1, "disagree": 1}, "on_each_pair's_order": {"agree": 0, "disagree": 1}, "mean_difference": 0.545, "mean_absolute_difference_as_percent_of_the_mean_size": 72.2, "mean_absolute_difference_in_changes_between_members_as_percent_of_their_mean_size": 609.1}}}, {"quantity": "the energy of the whole removal from this site by that reagent, in eV", "methods_and_checks": ["A model of a step in thermal atomic layer etching. Materials and reagents are varied systematically, so this pair needn't be a known or workable etch. Each value is the energy of its equation's right side less the left, so a large positive one is a very unfavourable step. What isn't in square brackets is a gas. Each gas is the one written molecule, though some would condense or form dimers, as those of Al and Ga do strongly. Plane-wave PAW DFT, with no zero-point terms. Learned potentials proposed the structures, r²SCAN+rVV10 converged them, and any other method is a single point on those. RPBE has no dispersion term, so can put a state that dispersion binds, as it does a large adsorbed molecule, far too high. This sort missed our check against the temperatures at which chlorosilanes and TiCl₄ begin to etch fluoride powders, which tests only an order. Over 17 cases, the energy of an atom's whole removal from one flat face in r²SCAN+rVV10 put 28 of 38 like pairs (74%) in the measured order, where the mark was 75% and chance gives 50%. Those cases rest on seven slabs, and no other ligand or sort of surface was tested. With two or more ligands on the atom, one search alone can miss a far lower form. "], "members": [{"member": "1", "note": "[surface] + Sn(acac)₂ → [vacancy] + AlF₂(acac) + SnF(acac). Its own record lists a doubt.", "r²SCAN+rVV10": 2.97, "HSE06-D3(BJ)": 2.51, "rev-vdW-DF2": 2.39, "RPBE": 0.97, "ωB97M-V": 2.84}, {"member": "2", "note": "[surface] + 2 Sn(acac)₂ → [vacancy] + AlF(acac)₂ + 2 SnF(acac). Its own record lists a doubt.", "r²SCAN+rVV10": 2.82, "HSE06-D3(BJ)": 2.37, "rev-vdW-DF2": 2.3, "RPBE": 0.78, "ωB97M-V": 2.72}, {"member": "3", "note": "[surface] + 3 Sn(acac)₂ → [vacancy] + Al(acac)₃ + 3 SnF(acac). Its own record lists a doubt.", "r²SCAN+rVV10": 2.49, "HSE06-D3(BJ)": 2.07, "rev-vdW-DF2": 2.0, "RPBE": 0.52, "ωB97M-V": 2.42}], "agreement": {"margin": 0.03, "all methods but RPBE": {"on_each_member's_sign": {"agree": 3, "disagree": 0}, "on_each_pair's_order": {"agree": 3, "disagree": 0}}, "all methods": {"on_each_member's_sign": {"agree": 3, "disagree": 0}, "on_each_pair's_order": {"agree": 3, "disagree": 0}}, "HSE06-D3(BJ) against r²SCAN+rVV10": {"on_each_member's_sign": {"agree": 3, "disagree": 0}, "on_each_pair's_order": {"agree": 3, "disagree": 0}, "mean_difference": -0.443, "mean_absolute_difference_as_percent_of_the_mean_size": 16.1, "mean_absolute_difference_in_changes_between_members_as_percent_of_their_mean_size": 8.3}, "rev-vdW-DF2 against r²SCAN+rVV10": {"on_each_member's_sign": {"agree": 3, "disagree": 0}, "on_each_pair's_order": {"agree": 3, "disagree": 0}, "mean_difference": -0.53, "mean_absolute_difference_as_percent_of_the_mean_size": 19.2, "mean_absolute_difference_in_changes_between_members_as_percent_of_their_mean_size": 18.7}, "ωB97M-V against r²SCAN+rVV10": {"on_each_member's_sign": {"agree": 3, "disagree": 0}, "on_each_pair's_order": {"agree": 3, "disagree": 0}, "mean_difference": -0.1, "mean_absolute_difference_as_percent_of_the_mean_size": 3.6, "mean_absolute_difference_in_changes_between_members_as_percent_of_their_mean_size": 12.5}, "RPBE against r²SCAN+rVV10": {"on_each_member's_sign": {"agree": 3, "disagree": 0}, "on_each_pair's_order": {"agree": 3, "disagree": 0}, "mean_difference": -2.0, "mean_absolute_difference_as_percent_of_the_mean_size": 72.6, "mean_absolute_difference_in_changes_between_members_as_percent_of_their_mean_size": 14.6}}}]}